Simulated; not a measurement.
{"material": "amorphous InGaZnO₄", "defect": "Nb in place of In", "method": "These results are calculated by density functional theory, in the hybrid HSE06 unless a key names another functional. The film is modelled by 6 periodic cells, with no surface, which were chosen from 8 for a low energy and a wide gap. First the learned potential PET-MAD-S 1.6 quenched them from the melt at about 60 K/ps, with springs to keep hot anions from pairing. r²SCAN then aged each by keeping whichever of over 100 local disturbances lowered it, and r²SCAN+rVV10 relaxed it to zero stress. Plain r²SCAN then relaxed its atoms once more. Each site is a random In atom of a cell. The film only relaxes about the defect, and isn't melted or annealed with it, so an impurity that was there during growth may be bonded otherwise. Our plane-wave PAW DFT code relaxed each charge at fixed volume and spin, first in r²SCAN (500 eV) from distorted starts and from the neighbouring charges' structures, and then in HSE06 (450 eV) from the best of those, at the k-point (¼, ¼, ¼), with Γ too for the band edges. Spin–orbit coupling and zero-point motion are left out. Charged cells have Kumagai and Oba's correction, and vertical levels that of Gake et al., both in our own code, with the film's dielectric constants from perturbation theory in r²SCAN, at Γ in one to three of its cells.", "known_error": "In our tests, mostly on vacancies, H and main-group guests in oxides and nitrides, a site's thermodynamic level in HSE06 moved by 0.05 eV in VASP at the same structures (root mean square), by 0.2 in a cell four times as large, and by 0.2 with 60% more starts, which moved a mean of six sites by 0.1. Most hardly moved, and a few by 1 eV or more. Those starts moved HSE06's vertical levels by 0.4 eV, and formation energies in both HSE06 and r²SCAN by 0.2, apart from two sites in Si₃N₄. Where we compared them, HSE06's gaps of such cells lay from about 1.5 eV under measured ones (SiO₂ and AlN) to about 1 over (Nb₂O₅), so whether a level near an edge is in a real film's gap isn't settled.", "check_against_measurements": "In HSE06, eleven vertical levels in amorphous oxides were 0.9 eV from measured absorption, photoemission and detrapping energies (root mean square), which misses our bar of 0.6, though an absorption also has the attraction that these leave out. The error in a change was 1.2 eV, against 2.1 for predicting none. HSE06's thermodynamic levels in two silicate glasses failed against redox potentials in melts: under 80% of pairs were in order, and changes were worse than predicting none. A melt compensates each charge and these cells don't, and the errors follow the defect's charge, by about 1 eV for each unit.", "definitions": "A level is the Fermi level at which two relaxed charges are equal in energy, whatever barrier lies between them. A vertical level keeps the atoms of its first charge, and has no attraction between electron and hole. Each method's edges are its own highest filled and lowest empty levels of the same cell with nothing added. They can be tail states, and they and the film's own traps can lie on the miscoordinated atoms that a fast quench leaves. U is the level at which a charge gains an electron less that at which it loses one. It is given only at sites where every carrier is on or beside the defect, and the spin on the Nb changes in both steps with no bond between anions made or broken, so its mean needn't be the difference of the mean levels. A carrier counts as spread if under about half of it lies in a sphere of 15 atoms' volume. So small a cell can't hold a shallow, hydrogen-like state. A state with no unpaired electron is spin-restricted. Each method has its own state of each charge, which is the lowest that it found, except that one with a spread carrier has to be 0.7 eV lower to count, and one with a carrier trapped elsewhere 0.5 eV. Charges that weren't tried can be lower, as the film itself can trap further carriers. A bond is any contact within 0.45 Å of the covalent radii's sum that no third atom bridges at over 80°. Formation energies have the Fermi level at the method's own valence edge, and exchange atoms with bcc Nb and tetragonal In. They leave out what the glass itself gained, where undoing the defect shows a gain. If the Nb held all the change, its formal valence would be the charge plus 3. An atom's spin or share is that in its Voronoi cell.", "charges_tried": ["+2", "+1", "0", "−1"], "site": "1 of 6", "place_angstrom": [2.35, 1.67, 3.27], "bonds_of_the_In_that_was_there_in_r2scan": "O at 2.07, O at 2.10, O at 2.12, O at 2.14, O at 2.14 Å", "the_host_cells_atoms_by_number_of_bonds_in_r2scan": {"Ga": {"4": 6, "5": 8, "6": 1}, "In": {"5": 6, "6": 9}, "O": {"2": 1, "3": 20, "4": 38, "5": 1}, "Zn": {"4": 11, "5": 3, "6": 1}}, "structure_before_relaxing_made_from_the_r2scan_host": {"lattice_angstrom": [[10.942, -0.154, -0.306], [-0.154, 10.827, 0.158], [-0.302, 0.157, 10.75]], "positions_angstrom": {"Ga1": [3.92, 10.62, 8.98], "Ga2": [4.67, 2.75, 1.48], "Ga3": [8.18, 0.43, 5.32], "Ga4": [5.01, 9.77, 6.33], "Ga5": [0.41, 10.18, 9.8], "Ga6": [4.98, 7.7, 8.51], "Ga7": [7.88, 6.59, 10.1], "Ga8": [2.89, 10.76, 1.01], "Ga9": [5.82, 5.01, 3.67], "Ga10": [0.45, 5.38, 10.34], "Ga11": [8.26, 3.6, 6.56], "Ga12": [8.92, 6.56, 2.73], "Ga13": [6.26, 7.88, 3.9], "Ga14": [7.44, 6.81, 6.64], "Ga15": [8.37, 9.06, 1.46], "In16": [-0.2, 1.94, 5.29], "In17": [5.55, 2.37, 5.08], "In18": [5.66, 10.84, 2.97], "In19": [5.35, 5.43, 0.11], "In20": [1.69, 7.91, 7.05], "In21": [1.86, 0.28, 6.72], "In22": [3.07, 6.03, 2.58], "In23": [0.12, 4.09, 2.6], "In24": [2.75, 7.51, -0.29], "In25": [2.45, 4.02, 5.53], "In26": [0.57, 8.9, 2.4], "In27": [7.82, 9.44, 8.82], "In28": [8.68, 3.73, 10.2], "In29": [10.15, 1.23, 0.97], "O30": [9.84, 9.07, 9.24], "O31": [10.08, 5.34, 3.38], "O32": [4.79, 6.64, 4.02], "O33": [7.09, 9.92, 10.76], "O34": [3.82, 6.34, 9.24], "O35": [3.52, 3.52, 7.54], "O36": [9.29, 3.31, 8.1], "O37": [1.39, 9.42, 11.23], "O38": [9.79, 8.13, 3.26], "O39": [4.58, 4.26, 5.17], "O40": [9.6, 5.67, 9.81], "O41": [1.33, 4.12, 9.21], "O42": [6.87, 3.57, 4.03], "O43": [8.33, 0.29, 7.45], "O44": [0.33, 1.56, 7.42], "O45": [2.93, 1.9, 1.26], "O46": [1.66, 6.07, 0.93], "O47": [4.3, 7.04, 1.15], "O48": [4.81, 9.42, 4.46], "O49": [6.53, 3.07, 7.01], "O50": [3.78, 11.0, 7.17], "O51": [2.11, 4.25, 3.4], "O52": [8.77, 2.26, 5.42], "O53": [2.21, -0.34, 2.62], "O54": [9.93, 10.03, 1.48], "O55": [2.04, 1.89, 5.3], "O56": [8.43, 5.36, 6.09], "O57": [6.29, 0.52, 5.81], "O58": [7.02, 4.96, 10.36], "O59": [2.82, 0.84, 9.75], "O60": [5.72, 6.28, 7.21], "O61": [6.14, 7.41, 10.08], "O62": [4.22, 3.69, 10.53], "O63": [6.76, 8.94, 2.45], "O64": [2.45, 5.96, 6.43], "O65": [1.06, 6.87, 9.0], "O66": [7.18, 8.17, 5.47], "O67": [4.83, 4.52, 2.15], "O68": [5.95, 9.24, 7.88], "O69": [6.26, 1.79, 1.43], "O70": [7.18, 6.3, 3.23], "O71": [4.48, 1.68, 3.42], "O72": [1.47, 9.47, 5.53], "O73": [0.13, 1.08, 10.25], "O74": [8.47, 7.42, 11.72], "O75": [7.66, 0.65, 3.5], "O76": [-0.36, 7.47, 6.56], "O77": [9.75, 10.63, 5.23], "O78": [3.97, 8.96, 9.68], "O79": [1.44, 9.65, 8.36], "O80": [11.18, 1.84, 2.84], "O81": [5.44, 1.08, 9.13], "O82": [4.58, 10.18, 1.33], "O83": [0.31, 4.06, 5.92], "O84": [2.0, 7.68, 3.3], "O85": [8.15, 7.33, 8.29], "O86": [9.11, 3.06, 1.6], "O87": [3.84, 8.24, 6.88], "O88": [8.72, 1.49, -0.64], "O89": [0.32, 3.55, 0.58], "Zn90": [0.23, 3.51, 7.78], "Zn91": [1.79, 2.4, -0.31], "Zn92": [9.68, 1.3, 8.42], "Zn93": [5.19, 4.44, 7.19], "Zn94": [7.72, 2.47, 2.73], "Zn95": [6.65, 0.99, 10.67], "Zn96": [2.66, 5.19, 8.29], "Zn97": [6.65, 1.21, 7.69], "Zn98": [10.31, 8.85, 5.02], "Zn99": [5.57, 8.6, 0.63], "Zn100": [10.29, 5.62, 5.32], "Zn101": [4.0, 2.49, 9.1], "Zn102": [2.89, 9.17, 4.14], "Zn103": [4.2, 6.64, 5.83], "Zn104": [10.15, 7.34, 8.29], "Nb105": [2.35, 1.67, 3.27]}}, "gap_in_hse06_ev": 2.77, "gap_in_r2scan_ev": 1.57, "levels": [{"charges": "+2/+1", "above_valence_edge_in_hse06_ev": 2.9, "below_conduction_edge_in_hse06_ev": -0.13, "notes_on_hse06": ["Here it lies above the conduction edge, so charge +1 is at best metastable."]}, {"charges": "+1/0", "above_valence_edge_in_hse06_ev": null, "below_conduction_edge_in_hse06_ev": null, "notes_on_hse06": ["Here there is no value, as a carrier is spread over the cell at charge 0."]}, {"charges": "0/−1", "above_valence_edge_in_hse06_ev": null, "below_conduction_edge_in_hse06_ev": null, "notes_on_hse06": ["Here there is no value, as a carrier is spread over the cell at charge 0 and −1."]}], "vertical_levels": [{"from_charge": "+1", "to_charge": "+2", "above_valence_edge_in_hse06_ev": 1.87, "below_conduction_edge_in_hse06_ev": 0.9}], "states_in_hse06": [{"charge": "+2", "unpaired_electrons": 0, "lowest_of_the_charges_tried_at_fermi_levels": "throughout the gap", "formation_energy_in_r2scan_ev": -5.58, "correction_included_in_hse06_ev": 0.6, "bonds_of_the_added_Nb": "O at 1.78, O at 1.93, O at 1.94, O at 2.00, O at 2.05 Å", "unpaired_electrons_tried_in_either_method": [0], "starts": {"HSE06": 2, "r²SCAN": 6}, "largest_force_ev_per_angstrom": 0.014, "relaxed_positions_of_atoms_that_moved_over_0.15_angstrom": {"Ga1": [4.2, 10.58, 8.86], "Ga2": [4.66, 2.81, 1.34], "Ga4": [5.14, 9.7, 6.29], "Ga8": [3.04, 10.78, 0.69], "O37": [1.42, 9.56, 11.32], "O53": [2.08, -0.25, 2.97], "O55": [2.09, 1.83, 5.14], "O59": [2.97, 0.87, 9.59], "O66": [6.9, 8.21, 5.6], "O68": [5.87, 9.39, 8.04], "O71": [4.3, 1.53, 3.59], "O80": [11.41, 1.84, 2.75], "O82": [4.49, 10.12, 1.45], "Zn102": [2.88, 9.06, 4.3], "Nb105": [2.39, 1.48, 3.26]}}, {"charge": "+1", "unpaired_electrons": 1, "carriers": "on or beside the defect", "correction_included_in_hse06_ev": 0.17, "bonds_of_the_added_Nb": "O at 1.81, O at 2.01, O at 2.05, O at 2.07, O at 2.10 Å", "atoms_with_most_spin": [{"atom": "Nb105", "spin": 0.74}], "other_minima": [{"uncorrected_energy_over_this_in_hse06_ev": 0.14, "unpaired_electrons": 1, "carriers": "some spread over the cell"}], "unpaired_electrons_tried_in_either_method": [1], "starts": {"HSE06": 2, "r²SCAN": 7}, "largest_force_ev_per_angstrom": 0.017, "relaxed_positions_of_atoms_that_moved_over_0.15_angstrom": {"Ga1": [4.2, 10.57, 8.85], "Ga4": [5.14, 9.69, 6.27], "Ga8": [3.03, 10.8, 0.68], "O53": [2.02, -0.29, 2.87], "O59": [2.97, 0.82, 9.55], "O66": [6.87, 8.22, 5.6], "O68": [5.87, 9.37, 8.02], "Nb105": [2.34, 1.45, 3.23]}}, {"charge": "0", "unpaired_electrons": 2, "carriers": "some spread over the cell", "bonds_of_the_added_Nb": "O at 1.80, O at 2.02, O at 2.05, O at 2.07, O at 2.10 Å", "atoms_with_most_spin": [{"atom": "Nb105", "spin": 0.77}], "other_minima": [{"uncorrected_energy_over_this_in_hse06_ev": 0.07, "unpaired_electrons": 0}], "unpaired_electrons_tried_in_either_method": [0, 2], "starts": {"HSE06": 5, "r²SCAN": 11}, "largest_force_ev_per_angstrom": 0.031, "relaxed_positions_of_atoms_that_moved_over_0.15_angstrom": {"Ga1": [4.21, 10.57, 8.84], "Ga4": [5.15, 9.68, 6.27], "Ga8": [3.03, 10.8, 0.68], "O53": [2.04, -0.31, 2.87], "O59": [2.98, 0.82, 9.54], "O66": [6.86, 8.23, 5.6], "O68": [5.88, 9.37, 8.02], "Nb105": [2.34, 1.43, 3.22]}}, {"charge": "−1", "unpaired_electrons": 1, "carriers": "some spread over the cell", "bonds_of_the_added_Nb": "O at 1.80, O at 2.02, O at 2.06, O at 2.07, O at 2.10 Å", "atoms_with_most_spin": [{"atom": "Nb105", "spin": 0.76}], "other_minima": [{"uncorrected_energy_over_this_in_hse06_ev": 0.06, "unpaired_electrons": 1}, {"uncorrected_energy_over_this_in_hse06_ev": 0.64, "unpaired_electrons": 3}, {"uncorrected_energy_over_this_in_hse06_ev": 0.65, "unpaired_electrons": 3, "carriers": "some trapped elsewhere in the film"}], "unpaired_electrons_tried_in_either_method": [1, 3], "starts": {"HSE06": 5, "r²SCAN": 12}, "largest_force_ev_per_angstrom": 0.014, "relaxed_positions_of_atoms_that_moved_over_0.15_angstrom": {"Ga1": [4.21, 10.57, 8.84], "Ga4": [5.16, 9.67, 6.26], "Ga8": [3.03, 10.81, 0.67], "In26": [0.53, 8.76, 2.32], "O46": [1.57, 6.23, 0.96], "O50": [3.88, 10.97, 7.05], "O53": [2.05, -0.32, 2.86], "O59": [2.99, 0.82, 9.54], "O66": [6.85, 8.24, 5.6], "O68": [5.88, 9.38, 8.02], "O70": [7.16, 6.31, 3.39], "Nb105": [2.34, 1.42, 3.22]}}]}